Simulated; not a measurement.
{"formula": "CaRhIrP2", "space_group": "P3_221", "property": "relaxed structure and formation energy", "method": {"name": "r²SCAN", "program": "dft", "known_error": "On compounds other than oxides and halides in our tests, it missed measured formation enthalpies by 0.06 eV per atom and volumes by 1.6% on average. Its competing phases and elements may have used any of our builds. Put on one zero, their energies agreed within 0.13 meV per atom in nine of ten, but about one magnetic run in fifty ended in another state."}, "notes": ["A learned potential took the relaxation's first steps, and DFT finished it. No distortion of lower symmetry was looked for, except any that an order of spins or orbitals brings, so the crystal may be unstable against one.", "The values with spin–orbit coupling rest on a further run, with no atom moved. All the others leave it out.", "The hull is built from a list of measured and predicted phases of these elements, in the same method. Most of those were relaxed by a learned potential and then loosely by DFT, which in a few left the potential's cell as it was.", "In our tests the cohesive energies of 22 transition metals missed by 0.4 eV per atom on average, and a compound carries its elements' errors in proportion.", "Our list of phases has no other structure of this formula, so none was compared."], "caution": "Some of these results are doubtful; see the notes after them.", "values": {"formation_energy_eV_per_atom": -1.075, "energy_above_hull_meV_per_atom": 0, "cohesive_energy_eV_per_atom": 5.36, "band_gap_eV": 0.39, "gap_is_direct": false, "least_direct_gap_eV": 0.46, "density_g_per_cm3": 7.44, "volume_Å3_per_atom": 17.72, "magnetic_order": "none", "formation_energy_with_spin_orbit_eV_per_atom": -1.065, "band_gap_with_spin_orbit_eV": 0.32, "least_direct_gap_with_spin_orbit_eV": 0.39, "dimensions_of_bonding": 3, "is_polar": false, "nearest_neighbours_Å": {"Ir–P": 2.24, "Rh–P": 2.33, "Ca–P": 3.0}, "neighbours": {"Ca": "6 P (2 at 3.00, 2 at 3.02 and 2 at 3.13 Å) and 1 Rh at 3.11 Å", "Rh": "4 P (2 at 2.33 and 2 at 2.35 Å), 2 Rh at 2.79 Å and 2 Ir at 3.08 Å", "Ir": "4 P (2 at 2.24 and 2 at 2.29 Å) and 2 Rh at 3.08 Å [IrP₄, with angles of 85, 91, 116 and 127°]", "P": "2 Ir at 2.24 and 2.29 Å, 2 Rh at 2.33 and 2.35 Å and 3 Ca (1 at 3.00, 1 at 3.02 and 1 at 3.13 Å)"}, "shortest_distances_of_other_pairs_Å": {"Ca–Ir": 3.32}, "lowest_mixture_of_other_formulas": [{"formula": "CaIr2P2", "space_group": "P3_221", "share_of_atoms": 0.5, "formation_energy_eV_per_atom": -1.026, "structure_is_from": "the Materials Project"}, {"formula": "CaRh2P2", "space_group": "P3_221", "share_of_atoms": 0.5, "formation_energy_eV_per_atom": -1.1, "structure_is_by_analogy": true}], "energy_above_that_mixture_meV_per_atom": -12}, "structure": {"cell": {"a": 6.625, "c": 6.993}, "sites": [["Ca", "3a", 0.3963, 0, "2/3"], ["Rh", "3a", 0.8661, 0, "2/3"], ["Ir", "3b", 0.4814, 0, "1/6"], ["P", "6c", 0.1146, 0.7758, 0.0419]], "relaxed_in": "r²SCAN", "before_relaxation": {"source": "a calculated one, made by putting other elements into a structure from the Materials Project or the Crystallography Open Database and relaxing it with the learned potential PET-OMat", "space_group": "P3_221", "cell": {"a": 6.663, "c": 7.038}, "sites": [["Ca", "3a", 0.3955, 0, "2/3"], ["Rh", "3a", 0.8682, 0, "2/3"], ["Ir", "3b", 0.4755, 0, "1/6"], ["P", "6c", 0.1089, 0.7689, 0.0428]]}}, "notes_on_the_results": {"notes": ["With a gap as narrow as this crystal's, r²SCAN can put the wrong valley lowest, as it does in Ge.", "Through its 6 P, Ca shares edges with 2 Ca, 4 Rh and 4 Ir, and corners with 8 Ca (Ca–P–Ca 89 to 143°), 4 Rh and 4 Ir. Through its 4 P, Rh shares edges with 4 Ca, 2 Rh and 2 Ir, and corners with 4 Ca and 4 Ir. Through its 4 P, Ir shares edges with 4 Ca and 2 Rh, and corners with 4 Ca, 4 Rh and 4 Ir (Ir–P–Ir 127°).", "The formation energy is relative to fcc Ca, fcc Rh, fcc Ir and black P (measured enthalpies usually start from red P or else from white P, which lies higher).", "No moments survive from a start with parallel spins.", "The band gap is indirect, from a point near k = (0.22, 0, 0.11) to a point near k = (0, 0, 0.06). At their nearest, the two edges' k-points lie 0.25 Å⁻¹ apart. The least direct gap lies at a point near k = (0.22, 0, 0.11). Here k is in the reciprocal axes of the conventional cell.", "Spin–orbit coupling changes the gap by at most a third, and on average narrows the direct gaps by under a third of the least one, so the bands are taken not to be inverted by it.", "In r²SCAN, a gap as narrow as this crystal's is often half the real one, or less."]}, "run_times": {"relaxation_and_ground_state": ["The learned potential PET-MAD, first guess at the structure, which DFT may not use (15 atoms): 14 s on 4 vCPUs (AMD EPYC).", "r²SCAN single point, 3 runs (15 atoms): from 12 s (4×4×4 k-mesh) to 26 s (48 k-points, spin-polarised) on 4 vCPUs (AMD EPYC), summing to 61 s.", "r²SCAN relaxation (15 atoms, 100 k-points, 5 steps): 12 s on 16 vCPUs (AMD EPYC).", "r²SCAN single point with band energies (15 atoms, 5×5×5 k-mesh, bands at 75 k-points): 18 s on 16 vCPUs (AMD EPYC).", "r²SCAN single point with band energies (15 atoms, 5×5×5 k-mesh, bands at 15 k-points): 22 s on 4 vCPUs (AMD EPYC).", "r²SCAN+SOC single point with band energies, 2 runs (15 atoms, 4×4×4 k-mesh): 17 s (with a search for the band edges over many further k-points) and 22 s (bands at 11 k-points) on 16 vCPUs (AMD EPYC).", "Together these used 25 vCPU-minutes."]}}